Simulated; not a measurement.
{"formula": "ZrCuAuIn", "space_group": "F-43m", "property": "optical response and colour of a metal", "method": {"name": "r²SCAN", "program": "dft", "known_error": "In our tests on 21 metals, its reflectance near 633 nm missed the measured one by 4 percentage points in the median, but by 19 to 28 in copper, TiN and AuAl₂, and in an earlier test by 38 in VN."}, "notes": ["The spectrum is that of independent particles, without local fields or spin–orbit coupling. The free electrons' damping isn't calculated, but taken as 0.1 eV. The transitions between bands are smeared by 0.1 eV, and their lifetimes, which would smooth peaks and dips, are left out.", "A reflectance is a flat surface's at normal incidence, and the colour is that of its mirror reflection in daylight. They and ε are means over polarisations. The film is free-standing and has that mean ε, and the sunlight is AM1.5G. The sphere is far smaller than the wavelength, and a value for a range is a mean over photon energy. The dip is the lowest clear local minimum from 390 to 750 nm, and its place is only rough.", "r²SCAN puts the filled d bands of Cu and Au too high, so any transitions from them begin too low, in a true metal by some tenths of an eV.", "The lowest plasmon is taken as the first energy at which ε₁ rises through zero with an ε₂ under 2, or under 5 if that zero is sharp. The strongest peak of energy loss can lie far higher. Over 8 eV ε₁ often grazes zero, so the plasmon can be many eV wide, and another zero could have counted. Its energy hasn't been tested against measurement."], "structure": {"cell": {"a": 6.603}, "sites": [["Zr", "4a", 0, 0, 0], ["Cu", "4c", 0.25, 0.25, 0.25], ["Au", "4d", 0.75, 0.75, 0.75], ["In", "4b", 0.5, 0.5, 0.5]], "relaxed_in": "r²SCAN", "starting_structure": "a calculated one from the Open Quantum Materials Database"}, "values": {"unscreened_plasma_energy_of_free_electrons_eV": 5.07, "lowest_plasmon_eV": 13.02, "interband_onset_eV": 0.48, "reflectance_percent": {"450 nm": 48, "550 nm": 48, "633 nm": 45, "650 nm": 47}, "permittivity_at_633_nm": {"ε1": 4.6, "ε2": 15}, "dip_in_reflectance": {"wavelength_nm": 610, "reflectance_percent": 45}, "interband_ε2": {"0.5 eV": 1.4, "0.75 eV": 13, "1 eV": 13, "1.25 eV": 17, "1.5 eV": 21, "2 eV": 15, "3 eV": 16, "5 eV": 12}, "colour_CIELAB": {"L*": 74, "a*": -1, "b*": -2, "C*": 2}, "sunlight_absorbed_by_an_opaque_piece_percent": 48, "daylight_through_a_10_nm_film_percent": 26, "absorption_of_a_small_sphere_in_water_um2_per_um3": {"400 to 700 nm": 13, "700 to 1350 nm": 6.2}, "mean_interband_ε2_from_800_to_2500_nm": 14}, "ground_state": {"method": "r²SCAN", "program": "dft", "energy_above_hull_meV_per_atom": 88, "magnetic_order": "none"}, "notes_on_the_results": {"notes": ["The mean ε₁ first rises through zero at 1.00 eV, but with an ε₂ of 16 that is too damped to count as a plasmon. The lowest zero that is sharp, or has little loss, is the plasmon at 13.02 eV.", "Up to 8 eV, the mean ε₂ of the transitions between bands has local peaks of 21 at 1.6 eV, 18 at 2.8 eV, 16 at 4.8 eV and 7.3 at 7.0 eV. It first reaches 1 at 0.48 eV. A clear window, in which it stays under 1 just above the plasmon, is looked for only where the plasmon lies under 5 eV.", "Between 0.5 and 5 eV, a small sphere of it in water absorbs with its most prominent peak at 4.24 eV, where its cross-section for each volume is 40 μm² per μm³ and ε is −0.52 + 11i. The sphere's plasmon needs ε₁ near −3.5 and a small ε₂."]}, "run_times": {"this_property": ["r²SCAN single point with independent-particle optics (4 atoms, 9×9×9 k-mesh, 59 bands, k·p interpolation between the k-points): 33 s on 4 vCPUs (Intel Xeon)."]}}